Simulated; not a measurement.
{"series": "Wet etching by HCl, with 3 further water molecules: Ge(OH)–OGeH₃, with OH or OGeH₃ on the centre", "what_changes": "the number of OGeH₃ groups on the centre", "about": "These values are gathered from the members' own records, and the series may have further members that aren't given here. A pair of members is compared in the methods that have both. The methods disagree on it if two put it in opposite orders, each by more than any stated margin, and it's otherwise too close to tell if one is within that margin. Signs are counted likewise. A percentage is null where the mean size is within the margin. Agreement between methods doesn't show that they're right.", "quantities": [{"quantity": "the free-energy barrier at 25 °C, in kJ/mol, as the largest rise from the separate reactants, their complex or an intermediate", "methods_and_checks": ["Each cluster is a free molecule, whose name gives the bond that breaks after a dash, or as atoms 1 and 2 of its SMILES, and one step's rate isn't a film's etch rate. The functionals' values are def2-TZVPD single points by PySCF 2.15.1, in SMD water unless another continuum is named, on B3LYP-D4's structures, which a learned potential proposed, and with B3LYP-D4's vibrations. Any CCSD(T) is Psi4 1.11's DLPNO, with MP2's correction to the basis limit and ωB97M-V's solvation. The separate reactants are the cluster alone, and the etchant with its waters, each at 1 mol/L but for water, which is pure. Every method's barrier is along the path whose top is the lowest found by ωB97M-V, though it may start from a minimum beside that path, and every method's highest free energy is on that same path, which needn't be the lowest by the other methods. These calculations missed their check against measurements. ωB97M-V's barriers are 13 kJ/mol (17%) off on average for molecules in water, and order 49 of 53 clearly different pairs rightly, but its differences are about as far off as the measured ones are large. Against films' etch rates it's 27 kJ/mol (30%) off for Si, Ge and their compounds, and 44 (54%) too low for metals' oxides. It orders only 24 of 35 clear pairs of films rightly, and wrongly makes nitride faster than silica in dilute HF, and Ge slower than Si in H₂O₂.", "The etchant's parts start together, and the cost of bringing them together from a dilute bath is left out."], "members": [{"member": "Ge(OH)₃–OGeH₃", "note": "Associative. Its zero leaves out the coming together of Cl⁻ and H₃O⁺ from a dilute bath, whose free energy is +22 kJ/mol by ωB97M-V at 1 mol/L, from three waters round each.", "ωB97M-V": 25.6, "PBE0-D3(BJ)": 31.2, "r²SCAN-D4": 31.5, "LC-ωPBE-D3(BJ)": 32.4}, {"member": "Ge(OGeH₃)(OH)₂–OGeH₃", "note": "Associative. Its zero leaves out the coming together of Cl⁻ and H₃O⁺ from a dilute bath, whose free energy is +22 kJ/mol by ωB97M-V at 1 mol/L, from three waters round each.", "ωB97M-V": 19.6, "PBE0-D3(BJ)": 25.8, "r²SCAN-D4": 26.8, "LC-ωPBE-D3(BJ)": 24.8, "ωB97M-V in C-PCM": 14.9}, {"member": "Ge(OGeH₃)₂(OH)–OGeH₃", "note": "Associative. Its zero leaves out the coming together of Cl⁻ and H₃O⁺ from a dilute bath, whose free energy is +22 kJ/mol by ωB97M-V at 1 mol/L, from three waters round each.", "ωB97M-V": 23.2, "PBE0-D3(BJ)": 30.1, "r²SCAN-D4": 31.7, "LC-ωPBE-D3(BJ)": 28.7, "ωB97M-V in C-PCM": 18.1}]}, {"quantity": "the path's highest free energy above the separate reactants at 25 °C, in kJ/mol", "methods_and_checks": ["Each cluster is a free molecule, whose name gives the bond that breaks after a dash, or as atoms 1 and 2 of its SMILES, and one step's rate isn't a film's etch rate. The functionals' values are def2-TZVPD single points by PySCF 2.15.1, in SMD water unless another continuum is named, on B3LYP-D4's structures, which a learned potential proposed, and with B3LYP-D4's vibrations. Any CCSD(T) is Psi4 1.11's DLPNO, with MP2's correction to the basis limit and ωB97M-V's solvation. The separate reactants are the cluster alone, and the etchant with its waters, each at 1 mol/L but for water, which is pure. Every method's barrier is along the path whose top is the lowest found by ωB97M-V, though it may start from a minimum beside that path, and every method's highest free energy is on that same path, which needn't be the lowest by the other methods. These calculations missed their check against measurements. ωB97M-V's barriers are 13 kJ/mol (17%) off on average for molecules in water, and order 49 of 53 clearly different pairs rightly, but its differences are about as far off as the measured ones are large. Against films' etch rates it's 27 kJ/mol (30%) off for Si, Ge and their compounds, and 44 (54%) too low for metals' oxides. It orders only 24 of 35 clear pairs of films rightly, and wrongly makes nitride faster than silica in dilute HF, and Ge slower than Si in H₂O₂.", "The etchant's parts start together, and the cost of bringing them together from a dilute bath is left out."], "members": [{"member": "Ge(OH)₃–OGeH₃", "ωB97M-V": 25.6, "PBE0-D3(BJ)": 31.2, "r²SCAN-D4": 31.5, "LC-ωPBE-D3(BJ)": 32.4}, {"member": "Ge(OGeH₃)(OH)₂–OGeH₃", "ωB97M-V": 19.6, "PBE0-D3(BJ)": 25.8, "r²SCAN-D4": 26.8, "LC-ωPBE-D3(BJ)": 24.8, "ωB97M-V in C-PCM": 13.3}, {"member": "Ge(OGeH₃)₂(OH)–OGeH₃", "ωB97M-V": 23.2, "PBE0-D3(BJ)": 30.1, "r²SCAN-D4": 31.7, "LC-ωPBE-D3(BJ)": 28.7, "ωB97M-V in C-PCM": 18.1}]}, {"quantity": "the free energy of the whole reaction with the neutral reagent, between separate molecules with no explicit water at 25 °C, in kJ/mol", "methods_and_checks": ["Each cluster is a free molecule, whose name gives the bond that breaks after a dash, or as atoms 1 and 2 of its SMILES, and one step's rate isn't a film's etch rate. The functionals' values are def2-TZVPD single points by PySCF 2.15.1, in SMD water unless another continuum is named, on B3LYP-D4's structures, which a learned potential proposed, and with B3LYP-D4's vibrations. Any CCSD(T) is Psi4 1.11's DLPNO, with MP2's correction to the basis limit and ωB97M-V's solvation. The separate reactants are the cluster alone, and the etchant with its waters, each at 1 mol/L but for water, which is pure.", "Against eight measured equilibria, ωB97M-V's net reactions are 28 kJ/mol (109%) too favourable for the four in which HF replaces a borate's OH, and 6 (47%) off on average for the rest."], "members": [{"member": "Ge(OH)₃–OGeH₃", "ωB97M-V": -27.7, "PBE0-D3(BJ)": -33.3, "r²SCAN-D4": -29.8, "LC-ωPBE-D3(BJ)": -25.3, "CCSD(T)": -24.7, "ωB97M-V in C-PCM": -21.4}, {"member": "Ge(OGeH₃)(OH)₂–OGeH₃", "ωB97M-V": -30.6, "PBE0-D3(BJ)": -36.1, "r²SCAN-D4": -33.2, "LC-ωPBE-D3(BJ)": -27.5, "CCSD(T)": -28.2, "ωB97M-V in C-PCM": -25.7}, {"member": "Ge(OGeH₃)₂(OH)–OGeH₃", "ωB97M-V": -31.8, "PBE0-D3(BJ)": -36.6, "r²SCAN-D4": -33.9, "LC-ωPBE-D3(BJ)": -27.8, "ωB97M-V in C-PCM": -25.7}], "agreement": {"margin": 4.0, "all methods": {"on_each_member's_sign": {"agree": 3, "disagree": 0}, "on_each_pair's_order": {"agree": 0, "disagree": 0, "too_close_to_tell": 3}}, "PBE0-D3(BJ) against ωB97M-V": {"on_each_member's_sign": {"agree": 3, "disagree": 0}, "on_each_pair's_order": {"agree": 0, "disagree": 0, "too_close_to_tell": 3}, "mean_difference": -5.3, "mean_absolute_difference_as_percent_of_the_mean_size": 17.6, "mean_absolute_difference_in_changes_between_members_as_percent_of_their_mean_size": null}, "r²SCAN-D4 against ωB97M-V": {"on_each_member's_sign": {"agree": 3, "disagree": 0}, "on_each_pair's_order": {"agree": 1, "disagree": 0, "too_close_to_tell": 2}, "mean_difference": -2.27, "mean_absolute_difference_as_percent_of_the_mean_size": 7.5, "mean_absolute_difference_in_changes_between_members_as_percent_of_their_mean_size": null}, "LC-ωPBE-D3(BJ) against ωB97M-V": {"on_each_member's_sign": {"agree": 3, "disagree": 0}, "on_each_pair's_order": {"agree": 0, "disagree": 0, "too_close_to_tell": 3}, "mean_difference": 3.17, "mean_absolute_difference_as_percent_of_the_mean_size": 10.5, "mean_absolute_difference_in_changes_between_members_as_percent_of_their_mean_size": null}, "ωB97M-V in C-PCM against ωB97M-V": {"on_each_member's_sign": {"agree": 3, "disagree": 0}, "on_each_pair's_order": {"agree": 1, "disagree": 0, "too_close_to_tell": 2}, "mean_difference": 5.77, "mean_absolute_difference_as_percent_of_the_mean_size": 19.2, "mean_absolute_difference_in_changes_between_members_as_percent_of_their_mean_size": null}, "CCSD(T) against ωB97M-V": {"on_each_member's_sign": {"agree": 2, "disagree": 0}, "on_each_pair's_order": {"agree": 0, "disagree": 0, "too_close_to_tell": 1}, "mean_difference": 2.7, "mean_absolute_difference_as_percent_of_the_mean_size": 9.3, "mean_absolute_difference_in_changes_between_members_as_percent_of_their_mean_size": null}}}]}